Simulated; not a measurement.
{"formula": "KTiVCl6", "space_group": "C2/c", "property": "magnetic ground state among collinear orders", "method": {"name": "r²SCAN+U+rVV10 (U = 1.4 eV on Ti and 1 eV on V)", "program": "dft", "known_error": "On oxides and halides with a U in our tests, it told rightly whether a magnet has a net moment or is an antiferromagnet in 158 of 184, missed measured ordered moments by 0.3 μB on average, and gave an order to 10 of 11 that really have none. Its competing phases and elements may have used any of our builds. Put on one zero, their energies agreed within 0.13 meV per atom in nine of ten, but about one magnetic run in fifty ended in another state."}, "notes": ["The moments are spins alone, and a site's is that within a sphere whose radius is about 0.4 of its atom's shortest bond.", "The crystal's structure is within 0.1 Å of space group P-31c.", "In our tests on five chlorides and bromides, the gap in r²SCAN with a U was up to 1.5 eV too narrow.", "With a U, an order of the d orbitals can distort a crystal far more than it really does."], "caution": "Some of these results are doubtful; see the notes after them.", "structure": {"cell": {"a": 6.388, "b": 11.07, "c": 13.529, "beta": 90.05}, "sites": [["K", "4a", 0, 0, 0], ["Ti", "4e", 0, 0.3337, 0.25], ["V", "4e", 0, 0.6687, 0.25], ["Cl", "8f", 0.1333, 0.4982, 0.3527], ["Cl", "8f", 0.1778, 0.1856, 0.3526], ["Cl", "8f", 0.1872, 0.1823, 0.8544]], "relaxed_in": "r²SCAN+U+rVV10 (U = 1.4 eV on Ti and 1 eV on V)", "starting_structure": "a calculated one from the Alexandria database"}, "values": {"magnetic_order": "antiferromagnetic", "kind_of_order_is_decided_in_this_method": true, "net_moment_μB_per_formula_unit": 0.0, "site_moments_μB": {"Ti": [0.86, -0.86], "V": [2.48, -2.48]}, "list_of_orders": [{"order": "the ground state's order (spins opposed in none of the Ti–V pairs at 3.68 Å, all at 3.71 Å and all at 6.76 Å)", "energy_meV_per_magnetic_atom": -1.5}, {"order": "spins opposed in none of the Ti–V pairs at 3.68 Å, all at 3.71 Å and half at 6.76 Å", "energy_meV_per_magnetic_atom": -1.5}, {"order": "spins opposed in none of the Ti–V pairs at 3.68 Å, all at 3.71 Å and none at 6.76 Å", "energy_meV_per_magnetic_atom": -1.5}, {"order": "parallel spins", "energy_meV_per_magnetic_atom": 0}, {"order": "spins opposed in all of the Ti–V pairs at 3.68 Å, all at 3.71 Å and none at 6.76 Å", "energy_meV_per_magnetic_atom": 4.4}]}, "ground_state": {"method": "r²SCAN+U+rVV10", "program": "dft", "energy_above_hull_meV_per_atom": 10}, "notes_on_the_results": {"notes": ["By their coarse meshes of k-points, the list's energies can be several meV off.", "The crystal's relaxation began in space group P-31c with 18 atoms in the primitive cell, and didn't keep that symmetry.", "Spins are parallel out to 3.68 Å, and opposed in all of the Ti–V pairs at 3.71 Å. The spins form (011) layers 1.4 to 2.9 Å apart, two up and two down.", "This is the lowest state found from 20 collinear starts. The list's distances and energies, per Ti or V atom, are from rougher runs with fewer k-points, on the structure relaxed from parallel spins. With the full k-points, and relaxed only where that promised a gain, this state lies 1.5 meV per Ti or V atom below parallel spins. Relaxing this order promised next to no gain, so its structure is the one to which the parallel start relaxed. The list leaves out further states, from 0.0 up.", "The electrons with a U may settle in several states, and this is the lowest that a search found in this cell. The orbitals with a U have less symmetry than the starting structure, and the atoms were free to follow."]}}